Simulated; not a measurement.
{"formula": "Bi3RuO7", "space_group": "C222_1", "property": "surface energy and band edges", "of": {"face": "(1 1 0)", "terminations": ["O, with 2 O at 0.29 Å beneath it as cut", "O, with O at 1.37 Å and 2 O at 1.58 Å beneath it as cut"]}, "method": {"name": "r²SCAN on a slab", "program": "dft"}, "notes": ["The cut parts a slightly buckled plane of atoms, and a face that ends in the whole plane can have very different values.", "The cut breaks 10.1 Bi–O (2.27 to 2.46 Å) and 2.0 Ru–O (2.02 Å) bonds per nm², besides 2.0 Bi–O (2.70 Å) contacts, for the two new faces together.", "The slab's two sides differ, so its energy and stress are their means, and any pair of numbers is in the order of the terminations.", "The slab is bare and stoichiometric. A learned potential (PET-OMat) chose its cut and starting positions, from which r²SCAN relaxed it, with its middle held.", "The values leave out spin–orbit coupling.", "The remaining notes are on the crystal's structure and ground state.", "The magnetic orders were compared without spin–orbit coupling, which is strong on Ru, and can change which is lowest.", "r²SCAN can choose the wrong magnetic order, or give one to a crystal that really has none."], "caution": "Some of these results are doubtful; see the notes after them.", "structure": {"cell": {"a": 7.784, "b": 10.733, "c": 7.5}, "sites": [["Bi", "4a", 0.0438, 0, 0], ["Bi", "8c", 0.2354, 0.2629, 0.7585], ["Ru", "4a", 0.5012, 0, 0], ["O", "4b", 0, 0.1358, 0.25], ["O", "4b", 0, 0.5527, 0.25], ["O", "4b", 0, 0.862, 0.25], ["O", "8c", 0.1684, 0.3715, 0.0389], ["O", "8c", 0.1983, 0.3816, 0.4671]], "relaxed_in": "r²SCAN", "starting_structure": "a calculated one from the Alexandria database", "slab": {"atoms": 132, "thickness_A": 18.9, "surface_cell": {"a": 7.5, "b": 13.26, "gamma": 90.0}}}, "values": {"mean_surface_energy_J_per_m2": null, "ionisation_energy_eV": null, "electron_affinity_eV": null}, "ground_state": {"method": "r²SCAN", "program": "dft", "energy_above_hull_meV_per_atom": 14, "magnetic_order": "antiferromagnetic"}, "notes_on_the_results": {"notes": ["More than 3.5 Å below the face, neighbouring atoms move 0.5 Å against each other as the slab relaxes, so it may no longer be a piece of this crystal. So its figures are unreliable, and none is given as a value.", "The remaining notes are on the crystal's structure and ground state.", "The ground state's band edges weren't searched for again with spin–orbit coupling, so its gap with that may be too wide.", "Without a U, the gap in r²SCAN of a compound with moments on an open d shell can be several times too narrow."], "on_the_method": {"known_error": "None applies, since it gives no value."}}, "run_times": {"this_property": ["The learned potential PET-OMat, first guess at the structure, which DFT may not use (44 atoms): 11 s on 4 vCPUs (AMD EPYC).", "The learned potential PET-OMat, screening and relaxations of candidate slabs, 6 runs: from 10 s (at most 96 atoms) to 10 min (at most 200 atoms, 8 faces) on 16 vCPUs, summing to 25 min.", "r²SCAN single point, 14 runs (spin-polarised): from 47 s (44 atoms, 60 k-points) to 13 min (132 atoms, 12 k-points, cell with vacuum) on 16 vCPUs (AMD EPYC), summing to 60 min.", "r²SCAN single point, 8 runs (spin-polarised, cell with vacuum): from 8.5 min (220 atoms, 9 k-points) to 95 min (220 atoms, 25 k-points) on 32 vCPUs, summing to 4.2 h.", "r²SCAN relaxation in a fixed cell, 8 runs (spin-polarised, cell with vacuum): from 4.0 min (88 atoms, 6 k-points, 8 steps) to 17 min (132 atoms, 6 k-points, 17 steps) on 16 vCPUs (AMD EPYC), summing to 73 min.", "r²SCAN relaxation in a fixed cell, 2 runs (spin-polarised, cell with vacuum): 9.2 min (132 atoms, 15 k-points, 6 steps) and 20 min (220 atoms, 6 k-points, 12 steps) on 32 vCPUs (AMD EPYC).", "r²SCAN single point with band energies, 3 runs (spin-polarised): from 21 s (44 atoms, 18 k-points, bands at 1 k-point) to 11 min (132 atoms, 12 k-points, bands at 17 k-points, cell with vacuum) on 16 vCPUs (AMD EPYC), summing to 12 min.", "r²SCAN single point with band energies, 2 runs (spin-polarised, cell with vacuum): 17 min (220 atoms, 9 k-points, bands at 14 k-points) and 35 min (132 atoms, 40 k-points, bands at 17 k-points) on 32 vCPUs.", "HSE06 single point with band energies (44 atoms, 18 k-points, bands at 6 k-points, spin-polarised): 3.2 min on 32 vCPUs (AMD EPYC).", "HSE06 single point, unfinished (88 atoms, 6 k-points, spin-polarised, cell with vacuum): 5.0 h on 32 vCPUs (AMD EPYC).", "Together these used 385 vCPU-hours.", "These runs were for 6 cuts of its faces together."]}}